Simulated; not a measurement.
{"formula": "CaAl2P2", "space_group": "P6_3/mmc", "property": "electronic permittivity and Born charges", "method": {"name": "HSE06 perturbation theory, with the ions held, on the structure from r²SCAN", "program": "dft", "known_error": "In our tests of HSE06 on 19 crystals without moments, the electronic permittivity was typically 2% from the measured one, and at worst 35% too low."}, "notes": ["The indices and the reflectance, at normal incidence, hold well below the gap and above the vibrations, and the polarisability is by Clausius and Mossotti's relation. A single permittivity is a mean over directions, and the single index and the reflectance follow from the mean electronic permittivity. The principal indices are listed lowest first, and the birefringence is their spread.", "Tensors have x along a and y in the plane of a and b, and a Born tensor is that of the atom at its site's listed position, with a row for each direction of the field.", "The structure's stability wasn't tested in HSE06."], "caution": "Some of these results are doubtful; see the notes after them.", "values": {"electronic_permittivity": 8.79, "refractive_index": 2.97, "principal_refractive_indices": [2.944, 2.944, 3.009], "birefringence": 0.065, "reflectance_below_the_gap": 0.246, "electronic_polarisability_Å3_per_formula_unit": 18.4, "electronic_permittivity_tensor": [[8.67, 0, 0], [0, 8.67, 0], [0, 0, 9.05]], "born_charges_e": [{"site": "Ca", "mean": 2.47, "tensor": [[2.1, 0, 0], [0, 2.1, 0], [0, 0, 3.23]]}, {"site": "Al", "mean": 1.75, "tensor": [[2.02, 0, 0], [0, 2.02, 0], [0, 0, 1.19]]}, {"site": "P", "mean": -2.98, "tensor": [[-3.07, 0, 0], [0, -3.07, 0], [0, 0, -2.81]]}]}, "structure": {"cell": {"a": 3.833, "c": 16.77}, "sites": [["Ca", "2a", 0, 0, 0], ["Al", "4f", "1/3", "2/3", 0.1729], ["P", "4f", "1/3", "2/3", 0.6132]], "relaxed_in": "r²SCAN", "starting_structure": "a calculated one, made by putting other elements into a structure from the Materials Project or the Crystallography Open Database and relaxing it with the learned potential PET-OMat"}, "ground_state": {"method": "r²SCAN", "program": "dft", "energy_above_hull_meV_per_atom": 25, "magnetic_order": "none"}, "notes_on_the_results": {"notes": ["Where the gap without exact exchange is narrow or closed, as it is here, HSE06's electronic permittivity can be far off.", "The remaining notes are on the crystal's structure and ground state.", "At its size, the gap in r²SCAN is typically 20 to 40% too narrow, by our tests, and can be under half the real one."]}, "run_times": {"this_property": ["HSE06 single point (10 atoms, 50 k-points): 4 s on 16 vCPUs (AMD EPYC).", "HSE06 DFPT permittivity and Born charges with their ground state (10 atoms, 50 k-points, 784-point k-mesh for the field's response in a reduced basis, 9-point k-mesh for the exact exchange in that response): 7.7 min on 32 vCPUs (Intel Xeon).", "Together these used 4.1 vCPU-hours."]}}